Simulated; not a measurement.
{"formula": "Zr4AuAs", "space_group": "P4/mcc", "property": "relaxed structure and formation energy", "method": {"name": "r²SCAN", "program": "our DFT code", "known_error": "On alloys and other crystals with few anions or none in our tests, it missed measured formation enthalpies by 0.05 eV per atom and volumes by 1.5% on average. Its competing phases and elements may have used any of our builds. Put on one zero, their energies agreed within 0.13 meV per atom in nine of ten, but about one magnetic run in fifty ended in another state."}, "notes": ["A learned potential took the relaxation's first steps, and DFT finished it. No distortion of lower symmetry was looked for, except any that an order of spins or orbitals brings, so the crystal may be unstable against one.", "The values with spin–orbit coupling rest on a further run, with no atom moved. All the others leave it out. In our tests on six compounds, our DFT code and VASP differed by 0.01 eV per atom on average in the coupling's effect on the formation energy.", "The hull is built from a list of measured and predicted phases of these elements, in the same method. Most of those were relaxed by a learned potential and then loosely by DFT, which in a few left the potential's cell as it was.", "In our tests the cohesive energies of 22 transition metals missed by 0.4 eV per atom on average, and a compound carries its elements' errors in proportion.", "The states at the Fermi level are averaged over about 0.1 eV.", "The formation energy is relative to ω-Zr (lower in r²SCAN than its usual form), fcc Au and black As (not its usual form).", "Our list of phases has no other structure of this formula, so none was compared."], "structure": {"cell": {"a": 6.661, "c": 5.545}, "sites": [["Zr", "8m", 0.1584, 0.3495, 0], ["Au", "2a", 0, 0, 0.25], ["As", "2c", 0.5, 0.5, 0.25]], "relaxed_in": "r²SCAN", "before_relaxation": {"source": "a calculated one from the Alexandria database", "space_group": "P4/mcc", "cell": {"a": 6.68, "c": 5.581}, "sites": [["Zr", "8m", 0.1587, 0.3498, 0], ["Au", "2a", 0, 0, 0.25], ["As", "2c", 0.5, 0.5, 0.25]]}}, "values": {"formation_energy_eV_per_atom": -0.694, "energy_above_hull_meV_per_atom": 61, "cohesive_energy_eV_per_atom": 5.54, "band_gap_eV": 0.0, "states_at_fermi_level_per_eV_per_atom": 0.69, "unenhanced_sommerfeld_coefficient_mJ_per_K2_per_mol_of_atoms": 1.63, "density_g_per_cm3": 8.6, "volume_Å3_per_atom": 20.5, "magnetic_order": "none", "formation_energy_with_spin_orbit_eV_per_atom": -0.715, "band_gap_with_spin_orbit_eV": 0.0, "states_at_fermi_level_with_spin_orbit_per_eV_per_atom": 0.68, "dimensions_of_bonding": 3, "is_polar": false, "nearest_neighbours_Å": {"As–As": 2.77, "Au–Au": 2.77, "Zr–As": 2.85}, "neighbours": {"Zr": "2 As at 2.85 Å, 2 Au at 2.91 Å and 11 Zr (1 at 2.91 and 10 at 3.31 to 3.61 Å)", "Au": "2 Au at 2.77 Å and 8 Zr at 2.91 Å", "As": "2 As at 2.77 Å and 8 Zr at 2.85 Å"}, "lowest_mixture_of_other_formulas": [{"formula": "Zr3As", "space_group": "P4_2/n", "share_of_atoms": 0.667, "formation_energy_eV_per_atom": -0.834, "structure_is_from": "the Materials Project"}, {"formula": "ZrAu", "space_group": "P4/nmm", "share_of_atoms": 0.333, "formation_energy_eV_per_atom": -0.599, "structure_is_by_analogy": true}], "energy_above_that_mixture_meV_per_atom": 61}, "notes_on_the_results": {"notes": ["No lower state came from starting with parallel or opposed spins."]}, "run_times": {"relaxation_and_ground_state": ["The learned potential PET-MAD, first guess at the structure, which DFT may not use (12 atoms): 9 s on 4 vCPUs (Intel Xeon).", "Our DFT code, r²SCAN single point, 14 runs (12 atoms): from 8 s (128 k-points, light settings) to 44 s (128 k-points, spin-polarised, light settings) on 4 vCPUs, summing to 5.4 min.", "Our DFT code, r²SCAN single point, 4 runs (24 atoms, 64 k-points, spin-polarised, light settings): 10 to 34 s each on 16 vCPUs, summing to 88 s.", "Our DFT code, r²SCAN relaxation (12 atoms, 144 k-points, 5 steps): 14 s on 16 vCPUs (Intel Xeon).", "Our DFT code, r²SCAN single point with band energies (12 atoms, 180 k-points, bands at 108 k-points): 18 s on 16 vCPUs (Intel Xeon).", "Our DFT code, r²SCAN single point with density of states (12 atoms, 108 k-points, 864-point k-mesh for the density of states): 21 s on 16 vCPUs (Intel Xeon).", "Our DFT code, r²SCAN+SOC single point with density of states (12 atoms, 108 k-points, 864-point k-mesh for the density of states): 31 s on 16 vCPUs (AMD EPYC).", "Together these used 68 vCPU-minutes."]}}